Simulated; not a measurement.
{"formula": "Ba2Sn", "space_group": "Pnma", "property": "Seebeck coefficient against doping and temperature", "of": {"carriers": "electrons"}, "method": {"name": "Boltzmann equation at a constant relaxation time, on HSE06's bands with spin–orbit coupling, as our own script fitted them to its levels and r²SCAN's", "program": "The DFT code and BoltzTraP2 26.3.1", "known_error": "In our tests on 16 doped crystals with gaps under 1 eV in r²SCAN, it missed 66 measured coefficients by 20 μV/K in the median, and nine in ten by under 70. Our checks add no k-points between the lines that a note describes, so a value can occasionally be off by several times what they show, above all where many bands cross near an edge, as in a supercell."}, "notes": ["The undoped values hang on the gap, and the coefficient above all on the assumption that electrons and holes have the same relaxation time. At 300 K they hold only for a perfect crystal, since a real one's defects can outnumber so few carriers.", "Each mass is that of one parabolic band with as many electrons and the same conductivity or Seebeck coefficient. Those are of the electrons alone, and count the undoped crystal's own among them.", "The values without an axis are for grains of all orientations side by side.", "While one sign of carrier conducts, the coefficient depends on how the relaxation time changes with energy, and not on its length. The second set of values has scattering in proportion to the density of states, which in doped crystals missed measurements by more, nearly always falling short, and sometimes had the wrong sign.", "Doping only moves the Fermi level in the static crystal's bands, which is crude at 10²¹ per cm³. Phonon drag and polarons are left out, and whether the crystal can be so doped or so heated isn't calculated."], "caution": "The crystal's structure or ground state is in some doubt; see the notes after the results.", "values": {"net_doping_per_cm3": [1e+18, 1e+19, 1e+20, 1e+21], "seebeck_coefficient_microvolt_per_K": {"300 K": [-345, -163, -51, -31], "600 K": [-287, -252, -109, -61], "900 K": [-130, -242, -168, -87]}, "seebeck_coefficient_with_scattering_by_density_of_states_microvolt_per_K": {"300 K": [-290, -112, -12, 15], "600 K": [-296, -185, -35, 30], "900 K": [-182, -196, -69, 31]}, "seebeck_coefficient_by_axis_microvolt_per_K": {"a": {"300 K": [-343, -161, -51, -52], "600 K": [-330, -254, -120, -96], "900 K": [-168, -270, -198, -128]}, "b": {"300 K": [-341, -158, -45, -15], "600 K": [-255, -241, -94, -28], "900 K": [-92, -212, -141, -45]}, "c": {"300 K": [-364, -183, -65, -26], "600 K": [-339, -282, -133, null], "900 K": [-199, -288, -192, null]}}, "conductivity_over_relaxation_time_1e18_per_ohm_m_s": {"300 K": [0.095, 0.89, 6.3, 34], "600 K": [0.12, 0.75, 5.8, 31], "900 K": [0.51, 0.81, 5.0, 27]}, "conductivity_over_relaxation_time_by_axis_1e18_per_ohm_m_s": {"a": {"300 K": [0.066, 0.61, 4.1, 35], "600 K": [0.075, 0.51, 4.0, 32], "900 K": [0.34, 0.56, 3.7, 30]}, "b": {"300 K": [0.18, 1.6, 10, 36], "600 K": [0.21, 1.3, 9.2, 32], "900 K": [0.88, 1.3, 7.6, 28]}, "c": {"300 K": [0.044, 0.44, 4.4, 32], "600 K": [0.063, 0.44, 4.2, 28], "900 K": [0.31, 0.53, 3.8, null]}}, "undoped_seebeck_coefficient_microvolt_per_K": {"300 K": -69, "600 K": -73, "900 K": -105}, "undoped_seebeck_coefficient_with_scattering_by_density_of_states_microvolt_per_K": {"300 K": -334, "600 K": -206, "900 K": -173}, "undoped_seebeck_coefficient_by_axis_microvolt_per_K": {"a": {"300 K": -373, "600 K": -169, "900 K": -143}, "b": {"300 K": 23, "600 K": -24, "900 K": -67}, "c": {"300 K": -140, "600 K": -147, "900 K": -176}}, "undoped_conductivity_over_relaxation_time_1e18_per_ohm_m_s": {"300 K": 0.00079, "600 K": 0.081, "900 K": 0.49}, "undoped_conductivity_over_relaxation_time_by_axis_1e18_per_ohm_m_s": {"a": {"300 K": 0.00041, "600 K": 0.046, "900 K": 0.33}, "b": {"300 K": 0.0016, "600 K": 0.15, "900 K": 0.86}, "c": {"300 K": 0.00034, "600 K": 0.041, "900 K": 0.3}}, "undoped_carriers_of_each_sign_per_cm3": {"300 K": 4700000000000000.0, "600 K": 6.2e+17, "900 K": 5.4e+18}, "fermi_level_above_the_conduction_band_bottom_eV": {"300 K": [-0.04, 0.04, 0.19, 0.49], "600 K": [-0.13, -0.01, 0.17, 0.47], "900 K": [-0.13, -0.07, 0.13, 0.43]}, "conductivity_mass_in_electron_masses": {"300 K": [0.3, 0.32, 0.45, 0.82], "600 K": [0.36, 0.38, 0.49, 0.91], "900 K": [0.46, 0.47, 0.56, 1.0]}, "seebeck_mass_in_electron_masses": {"300 K": [0.31, 0.32, 0.37, 1.0], "600 K": [0.35, 0.35, 0.43, 1.0], "900 K": [0.43, 0.43, 0.52, 1.0]}, "highest_power_factor_over_relaxation_time_1e10_W_per_m_K2_s": {"300 K": 4.4, "600 K": 12, "900 K": 21}, "doping_at_that_power_factor_per_cm3": {"300 K": 6e+20, "600 K": 7e+20, "900 K": 7e+20}, "seebeck_coefficient_at_that_power_factor_microvolt_per_K": {"300 K": -42, "600 K": -73, "900 K": -99}, "with_a_coefficient_of_at_least_100_microvolt_per_K": {"highest_power_factor_over_relaxation_time_1e10_W_per_m_K2_s": {"300 K": 2.4, "600 K": 7.2, "900 K": 21}, "doping_at_that_power_factor_per_cm3": {"300 K": 1e+19, "600 K": 1e+20, "900 K": 7e+20}, "seebeck_coefficient_at_that_power_factor_microvolt_per_K": {"300 K": -145, "600 K": -100, "900 K": -100}}, "gap_of_these_bands_eV": 0.38}, "structure": {"cell": {"a": 8.816, "b": 5.672, "c": 10.656}, "sites": [["Ba", "4c", 0.0202, 0.25, 0.178], ["Ba", "4c", 0.1533, 0.25, 0.5795], ["Sn", "4c", 0.2491, 0.25, 0.8975]], "relaxed_in": "r²SCAN", "starting_structure": "a calculated one from the Materials Project"}, "ground_state": {"method": "r²SCAN", "program": "dft", "energy_above_hull_meV_per_atom": 0, "magnetic_order": "none"}, "notes_on_the_results": {"notes": ["The bands are r²SCAN's, corrected by a fit to HSE06's own levels at 48 k-points. Near the edges the fit misses a point that is left out of it by about 7 meV, on average.", "The bands have a gap of 0.38 eV, against a gap of 0.25 eV in r²SCAN with spin–orbit coupling. HSE06 was made self-consistent on a thin k-mesh, which can widen a narrow gap by about 0.05 eV.", "Within 0.3 eV of their bottom, the conduction bands have minima at Γ (one valley).", "The sums count the calculated bands' states within 1.2 eV of the band edges, with BoltzTraP2's limit on the Fermi function's argument (fd._FD_XMAX) set to 60. For the second set, our script finds the mean squared velocity at each energy in bins of 0.005 meV, on up to eight randomly shifted k-meshes.", "BoltzTraP2 interpolated the bands from 321 k-points that symmetry leaves distinct, and misses further points near the edges by about 3 meV. The crystal's lattice planes lie up to 10.7 Å apart, so each k-point near a band edge was put on a line of 12 across the zone, at right angles to those planes. As a check, the sums were repeated with lines of half as many, and with a Fourier series that is smoother from one line to the next, each time with other random shifts. That changes the given tables of Seebeck coefficients and conductivities by 5% or less, with a coefficient's size taken as at least 86 μV/K and at most 500. Any that it changes by over 5%, or doesn't give, is null, as is an axis's coefficient wherever its conductivity is. So is any mass or power factor that rests on one, or itself changes by over 10%, or whose best doping isn't settled.", "The undoped crystal's own electrons and holes change the coefficient by 10 μV/K or more up to 10¹⁸ per cm³ at 600 K and up to 10¹⁹ at 900 K, and the second set's often at heavier doping and lower temperature too. Those values hang on the gap, and on giving electrons and holes the same relaxation time.", "The highest power factor is sought among the dopings of 10¹⁷ to 10²¹ per cm³ that give the coefficient the carriers' own sign, and leave the Fermi level within 0.5 eV of the gap. At 300, 600 and 900 K its coefficient is under 100 μV/K in size, so the carriers' own conduction of heat would leave a poor thermoelectric.", "The remaining notes are on the crystal's structure and ground state.", "In r²SCAN, a gap as narrow as this crystal's is often half the real one, or less."]}, "run_times": {"this_property": ["r²SCAN+SOC single point with band energies, 9 runs (12 atoms, 54 k-points): from 21 s (bands at 6 k-points) to 2.1 min (bands at 72 k-points) on 16 vCPUs, summing to 9.1 min.", "Gaussian-process model of a hybrid's correction to the bands, 4 runs: 1 to 2 s each on 4 vCPUs (AMD EPYC), summing to 7 s.", "HSE06+SOC single point with band energies, 4 runs (12 atoms, 12 k-points, light settings): from 2.0 min (bands at 9 k-points) to 4.1 min (bands at 12 k-points) on 32 vCPUs, summing to 12 min.", "BoltzTraP2, band interpolation and Boltzmann transport, 3 runs (12 atoms, 17 bands): from 26 s to 36 s (both of those: 321 irreducible k-points) on 4 vCPUs (AMD EPYC), summing to 90 s.", "BoltzTraP2, band interpolation and search for valleys (12 atoms, 17 bands, 111 irreducible k-points): 5 s on 4 vCPUs (AMD EPYC).", "Together these used 8.7 vCPU-hours."]}}